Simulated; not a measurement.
{"formula": "Na5RhO5", "space_group": "C2/m", "property": "band gap", "method": {"name": "HSE06, without phonons or spin–orbit coupling", "program": "dft", "known_error": "In our tests HSE06 left no gap in two magnets that are measured to have one of about 1 eV or more."}, "notes": ["The calculation keeps the crystal's symmetry, so it could miss a gap that needs orbitals or charges to order, or atoms to pair.", "Spin–orbit coupling, which is left out, can open a gap in a partly filled 4d or 5d shell.", "The remaining notes are on the crystal's structure and ground state.", "Without a U, r²SCAN can turn an insulating oxide or halide with moments into a metal.", "r²SCAN can give a metal moments that are too large, or that the real one lacks, and can choose the wrong order."], "caution": "The crystal's structure or ground state is in some doubt; see the notes after the results.", "structure": {"cell": {"a": 10.434, "b": 4.446, "c": 6.306, "beta": 108.17}, "sites": [["Na", "2a", 0, 0, 0], ["Na", "4i", 0.3096, 0, 0.1804], ["Na", "4i", 0.3244, 0, 0.6452], ["Rh", "2c", 0, 0, 0.5], ["O", "2d", 0, 0.5, 0.5], ["O", "4i", 0.1322, 0, 0.3497], ["O", "4i", 0.1467, 0, 0.7987]], "relaxed_in": "r²SCAN", "starting_structure": "a calculated one from the Alexandria database"}, "values": {"band_gap_eV": 0.0}, "ground_state": {"method": "r²SCAN", "program": "dft", "energy_above_hull_meV_per_atom": 76, "band_gap_eV": 0.0, "magnetic_order": "antiferromagnetic"}, "notes_on_the_results": {"notes": ["The remaining notes are on the crystal's structure and ground state.", "The ground state leaves out spin–orbit coupling, which is strong on Rh, and can change or remove the moments, and with them the order and any gap."]}, "run_times": {"this_property": ["HSE06 single point with band energies, 2 runs (22 atoms, 60 k-points, bands at 8 k-points, spin-polarised): 1.8 to 2.2 min each on 16 vCPUs (Intel Xeon).", "PBEsol+U single point, 2 runs (22 atoms, 15 k-points, spin-polarised): 11 to 16 s each on 4 vCPUs (Intel Xeon).", "PBEsol+U search for the lowest filling of the orbitals (22 atoms, 15 k-points, spin-polarised, light settings): 55 s on 4 vCPUs (Intel Xeon).", "Together these used 69 vCPU-minutes."]}}